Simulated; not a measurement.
{"formula": "AgRhS2", "space_group": "R-3m", "property": "band gap", "method": {"name": "HSE06, without phonons or spin–orbit coupling, but for the values that name the coupling", "program": "dft"}, "notes": ["HSE06's band edges were sought on its k-mesh, at points where the ground state's bands lie at or near their edges, and where its own levels pointed to a narrower gap. So a place that symmetry doesn't fix is usually taken from those bands, and is only rough.", "Coordinates of k are in the reciprocal axes of the conventional cell."], "values": {"band_gap_eV": 1.64, "gap_type": "indirect", "valence_top_at": "near k = (0.13, 0, 1.25)", "conduction_bottom_at": "near k = (0, 0.3, 0.89)", "least_direct_gap_eV": 2.15, "least_direct_gap_at": "near k = (0, 0.28, 0.95)", "band_gap_with_spin_orbit_eV": 1.63}, "structure": {"cell": {"a": 3.534, "c": 21.439}, "sites": [["Ag", "3a", 0, 0, 0], ["Rh", "3b", 0, 0, 0.5], ["S", "6c", 0, 0, 0.1107]], "relaxed_in": "r²SCAN", "starting_structure": "a calculated one from the Open Quantum Materials Database"}, "ground_state": {"method": "r²SCAN", "program": "dft", "energy_above_hull_meV_per_atom": 0, "band_gap_eV": 0.91, "magnetic_order": "none"}, "notes_on_the_results": {"notes": ["The gap with spin–orbit coupling is HSE06's, less the 0.01 eV that the coupling takes from the gap in r²SCAN on this structure."], "on_the_method": {"known_error": "In our tests on 13 compounds of Ru, Rh or Os without moments, to which it gave under 2.3 eV, HSE06's gap was always wider than the measured one, by 0.35 eV on average."}}, "run_times": {"this_property": ["HSE06 single point with band energies (4 atoms, 256 k-points, bands at 4 k-points): 16 s on 16 vCPUs (AMD EPYC).", "r²SCAN+SOC single point with band energies (4 atoms, 196 k-points, with a search for the band edges over many further k-points): 6 s on 16 vCPUs (AMD EPYC).", "Together these used 5.9 vCPU-minutes.", "Of these, the runs added for a study of the band edges with spin–orbit coupling (methods run: r²SCAN+SOC) used 96 vCPU-seconds.", "A calculation may also rest on runs that weren't added for it."]}}